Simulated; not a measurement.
{"formula": "VMn5Si2", "space_group": "R-3m", "property": "electric field gradients and quadrupole couplings", "method": {"name": "r²SCAN", "program": "dft", "known_error": "In our tests on 74 crystals, none a known magnet or with a U, 83 quadrupole couplings lay typically 10% from the measured ones, but small ones can be far off, and in four salts with nearly degenerate d orbitals Fe's Mössbauer splittings were mostly 1.6 to 3 times too large."}, "notes": ["The gradients are for atoms at rest. Vzz is the tensor's principal value of largest size. A coupling is the size of eQVzz/h, for the isotope's tabulated quadrupole moment Q (Stone, IAEA, INDC(NDS)-0833, 2021). A site's number counts its element's sites in the structure's order.", "The gradients are those of the magnetic state, whose order, uneven filling of the orbitals or slight distortion can give a site a gradient or an asymmetry that the structure's symmetry forbids. Where it makes a site's atoms differ, the largest is given. An NQR line leaves out the hyperfine field of that order, which would split it.", "The remaining notes are on the crystal's structure and ground state.", "r²SCAN can give a metal moments that are too large, or that the real one lacks, and can choose the wrong order.", "r²SCAN's large moments on Mn made several metals' volumes over 5% too large in our tests."], "caution": "Some of these results are doubtful; see the notes after them.", "structure": {"cell": {"a": 3.983, "c": 19.523}, "sites": [["V", "3a", 0, 0, 0], ["Mn", "3b", 0, 0, 0.5], ["Mn", "6c", 0, 0, 0.126], ["Mn", "6c", 0, 0, 0.376], ["Si", "6c", 0, 0, 0.2517]], "relaxed_in": "r²SCAN", "starting_structure": "a guess, made by putting other elements into another crystal's structure, and relaxing or resizing it with learned potentials"}, "values": {"sites": {"V": {"Vzz_1e21_V_per_m2": 0.24, "asymmetry": 0.0, "Vzz_axis": "along c (towards a neighbouring Mn)", "isotope": "51V", "quadrupole_coupling_size_MHz": 0.296, "highest_NQR_line_MHz": 0.063}, "Mn1": {"Vzz_1e21_V_per_m2": -0.64, "asymmetry": 0.0, "isotope": "55Mn", "quadrupole_coupling_size_MHz": 5.07, "highest_NQR_line_MHz": 1.52}, "Mn2": {"Vzz_1e21_V_per_m2": -0.89, "asymmetry": 0.0, "isotope": "55Mn", "quadrupole_coupling_size_MHz": 7.13, "highest_NQR_line_MHz": 2.14}, "Mn3": {"Vzz_1e21_V_per_m2": 1.15, "asymmetry": 0.0, "isotope": "55Mn", "quadrupole_coupling_size_MHz": 9.2, "highest_NQR_line_MHz": 2.76}, "Si": {"Vzz_1e21_V_per_m2": -0.01}}}, "ground_state": {"method": "r²SCAN", "program": "dft", "energy_above_hull_meV_per_atom": 27, "magnetic_order": "ferrimagnetic"}, "notes_on_the_results": {"notes": ["By Löwdin's projections, V's d orbitals hold 3.95 electrons, and dxy + dx²−y² − (dxz + dyz)/2 − dz² is 0.00, with z along the axis of Vzz. These counts move charge from anions to cations, so they compare only between sites with like neighbours, and to about 0.03 electron. A positive imbalance makes Vzz more positive, but uneven p orbitals, which aren't counted, often outweigh it.", "At Mn1, Mn2, Mn3 and Si, a coarser mesh of k-points may change the gradient by up to a quarter, or by 0.04 × 10²¹ V/m² where it is small.", "At Si the asymmetry comes out as 0.00. Only Vzz is given as a value, and it shows only that the gradient is near zero, since in a metal so small a one may be mostly the k-mesh's noise."]}, "run_times": {"this_property": ["r²SCAN single point with electric field gradients, 2 runs (8 atoms, spin-polarised): 31 s (2,048 k-points) and 85 s (5,324 k-points) on 16 vCPUs (AMD EPYC).", "r²SCAN single point (8 atoms, 1,350 k-points, spin-polarised): 24 s on 16 vCPUs (AMD EPYC).", "Together these used 37 vCPU-minutes."]}}